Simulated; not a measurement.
{"formula": "Mg5RhIn2", "space_group": "I4/mmm", "property": "plasma frequency and Fermi velocity", "method": {"name": "r²SCAN", "program": "The DFT code and BoltzTraP2 26.3.1", "known_error": "In our tests on 28 metals, its plasma frequencies missed the measured ones by 13% in the median and were mostly too high, most of all in the magnets Fe and FeSn, at 1.7 and 2.6 times the measured."}, "notes": ["BoltzTraP2 interpolated the bands from 335 irreducible k-points. The sums over the Fermi surface are at 300 K, without spin–orbit coupling. The plasma frequency is Drude's, unscreened. All electrons are taken to have one mean free path λ, which isn't calculated. Correlations that make electrons heavier are left out."], "values": {"plasma_frequency_eV": 6.27, "rms_fermi_velocity_1e5_m_per_s": 9.62, "resistivity_times_mean_free_path_1e-16_ohm_m2": 12.6, "lowest_plasma_frequency_eV": 6.08, "highest_plasma_frequency_eV": 6.37, "resistivity_times_mean_free_path_along_best_axis_1e-16_ohm_m2": 12.6, "resistivity_times_mean_free_path_along_worst_axis_1e-16_ohm_m2": 12.7}, "structure": {"cell": {"a": 4.404, "c": 16.411}, "sites": [["Mg", "2a", 0, 0, 0], ["Mg", "8g", 0, 0.5, 0.1113], ["Rh", "2b", 0, 0, 0.5], ["In", "4e", 0, 0, 0.2471]], "relaxed_in": "r²SCAN", "starting_structure": "a calculated one from the Alexandria database"}, "ground_state": {"method": "r²SCAN", "program": "dft", "energy_above_hull_meV_per_atom": 90, "magnetic_order": "none"}, "notes_on_the_results": {"notes": ["The plasma frequency is 6.37 eV in the ab plane and 6.08 along c, with a root mean square of 6.27. On their own k-mesh, these sums have 0.32 states per eV and atom at the Fermi level.", "The resistivity times λ is 12.6 × 10⁻¹⁶ Ω m² in the ab plane and 12.7 along c, with a harmonic mean of 12.6."]}, "run_times": {"this_property": ["r²SCAN single point with band energies (8 atoms, 400 k-points, bands at 60 k-points): 7 s on 4 vCPUs (AMD EPYC).", "r²SCAN single point with band energies, 4 runs (8 atoms, 400 k-points): from 6 s (bands at 157 k-points) to 12 s (bands at 320 k-points) on 16 vCPUs (AMD EPYC), summing to 39 s.", "BoltzTraP2, band interpolation and Boltzmann transport, 3 runs (8 atoms, 5 bands): from 13 s (60 irreducible k-points) to 15 s (157 irreducible k-points) on 4 vCPUs (AMD EPYC), summing to 42 s.", "Together these used 14 vCPU-minutes."]}}